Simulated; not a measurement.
{"material": "amorphous SiO₂/largely crystalline HfO₂ with an oxide layer of 75% Ac and 25% Y", "family": "dipole layers between amorphous silica and largely crystalline hafnia", "design": {"dopant": "Y", "codopant": "Ac", "share": 75}, "added_cations_1e14_per_cm2": {"Ac": 5.44, "Y": 1.81}, "method": "Learned potentials made this structure. NEP89 quenched the two films, and PET-MAD relaxed them, and then, with every mass set to 25 u, melted the middle of the stack at 5000 K, held it at 3200 K for 4.5 ps, cooled it to 1400 K in 9 ps and then to 100 K, and relaxed it. r²SCAN at 500 eV (PAW, Γ point, dipole correction) then relaxed it for up to 12 steps, towards 0.12 eV/Å. Atoms tagged 0 stayed where the potentials put them, and those tagged 2 moved as one body. The undoped stacks' and crystalline oxides' values were calculated beforehand in the DFT code, with the same PAW files. A threshold shift is the vacuum step of a blank, which is the same stack with a layer of HfO₂, less this stack's.", "check_against_measurements": "This method missed its check: for six elements, differences between mean shifts were 0.32 V off, where 0.25 was allowed and predicting no change gives 0.44. That supports a large change's direction, and not its size. The other quantities are unchecked. No measured shift was compared for Ac. Measured with Y alone, in other stacks: −0.14 V for 0.1 nm of its oxide, and −0.22 V for 0.7 nm (Zheng et al., IEEE Transactions on Electron Devices, 2022).", "limits": "There is no silicon channel, gate metal or fixed charge, and the layer was put at the interface by hand. The potentials have no explicit long-range electrostatics. PET-MAD's energies favour large dipoles more than r²SCAN's do, so it probably exaggerates differences between layers. The slab's free faces can set its gap. The melt's height is fixed by an assumed volume for each oxide, which the added thickness mostly repeats.", "note": "This is one small glass. Its step scatters from glass to glass by 0.6 to 1.2 V, depending on the layer, so only the mean of many is a prediction. A state's shares are as the DFT code divides it among the atoms, and another division would give other shares.", "zero_of_the_shifts": "The blank only adds HfO₂ to HfO₂, which should shift nothing, yet its vacuum step lies 0.26 ± 0.05 V from that of the stack with no layer, for an unknown cause. So the zero of these shifts is unsure by about that much, and those from the blank were mostly more negative than the measured ones.", "threshold_shift_of_all_cells_V": {"mean": -0.555, "standard_error": 0.07, "cells": 128, "mean_from_the_stack_with_no_layer": -0.291}, "r2SCAN": {"vacuum_step_hafnia_less_silica_eV": -2.578, "slab_gap_eV": 3.347, "highest_filled_state_shares": {"Si": 0.04, "O": 0.91, "Hf": 0.0, "Ac": 0.04, "Y": 0.0}, "lowest_empty_state_shares": {"Si": 0.0, "O": 0.4, "Hf": 0.6, "Ac": 0.0, "Y": 0.0}, "threshold_shift_V": 0.603, "largest_force_left_eV_per_angstrom": 0.091, "dopants": {"Ac": {"effective_coordination_number": 5.81, "oxygen_bond_angstrom": 2.535, "share_of_its_oxygens_on_Si": 0.52, "share_of_its_oxygens_on_Hf": 0.45}, "Y": {"effective_coordination_number": 4.33, "oxygen_bond_angstrom": 2.214, "share_of_its_oxygens_on_Si": 0.4, "share_of_its_oxygens_on_Hf": 0.6}}, "Si_O_Si_bridges": 41, "oxygens_on_one_Si": 14, "O_O_bonds": 0}, "structure_from_the_learned_potentials": {"cell_angstrom": [10.5, 10.5, 30.0], "elements": "Si Si O O O Si O Si Si O O Si O O Si O O O O O O Si O O Si Si Si Si O O O Si O O O O Si O Si O O O O O Si O O O Si O O Si O Si O O Si O O O Si O Si O O O O O Si O Si O O O O Hf O Hf O Hf O O Hf O Hf Hf O O Hf O O O Hf O Hf O Hf O O O Hf O Hf O Hf Hf O Hf O O O O O O O O O O O O Hf O O O O Hf Hf O O Hf O O O Hf Hf Hf O Hf O O Hf O O O O O O Ac O O Ac Ac O O O Ac Ac O O O Ac Y Y O", "tags": "01101100010001111011011010111101100111011111110010010011101000001100010021211111222212222112121221111122111221211121212122121212122221222111221111111111111111111111", "positions_angstrom": [[5.265, 9.789, 6.33], [7.56, 5.76, 9.399], [2.239, 5.838, 14.824], [4.364, 3.748, 6.734], [8.629, 5.208, 10.503], [2.321, 4.28, 15.329], [2.082, 4.79, 7.385], [4.171, 7.804, 8.343], [0.012, 1.104, 7.056], [3.282, 9.572, 12.046], [4.382, 6.175, 8.062], [0.307, 8.926, 6.065], [2.952, 1.602, 7.539], [7.668, 3.558, 13.267], [0.086, 7.802, 10.851], [7.693, 0.011, 15.572], [5.858, 5.359, 12.35], [5.263, 8.869, 7.707], [0.056, 3.798, 11.484], [1.25, 8.88, 10.58], [6.665, 4.502, 8.855], [3.919, 8.117, 11.566], [1.778, 2.915, 9.285], [0.81, 10.486, 6.168], [10.429, 7.922, 13.988], [8.231, 9.89, 6.302], [2.806, 7.209, 14.045], [6.52, 6.825, 12.006], [3.946, 4.016, 15.552], [1.062, 0.582, 12.068], [0.596, 0.721, 8.555], [6.263, 3.801, 12.491], [1.7, 3.159, 14.425], [3.448, 6.298, 5.694], [4.139, 8.991, 5.404], [10.196, 7.775, 12.419], [2.023, 10.161, 11.171], [7.965, 2.161, 9.422], [2.056, 1.378, 8.873], [3.013, 7.037, 12.435], [9.353, 8.255, 9.899], [9.612, 9.258, 14.478], [6.754, 6.805, 10.365], [5.072, 3.087, 13.373], [10.233, 4.919, 10.418], [4.153, 1.339, 15.159], [1.498, 8.148, 5.274], [10.365, 4.466, 8.861], [8.739, 0.184, 14.291], [6.758, 9.815, 5.643], [2.825, 8.132, 7.484], [6.597, 2.976, 9.463], [8.307, 6.558, 8.154], [2.994, 7.885, 5.877], [3.923, 7.986, 9.947], [2.756, 0.492, 9.993], [4.854, 2.782, 14.925], [8.932, 0.849, 6.693], [1.526, 8.258, 14.244], [9.318, 9.075, 5.376], [3.603, 5.219, 6.954], [0.397, 2.699, 6.946], [4.455, 2.186, 7.341], [5.073, 0.924, 6.504], [6.249, 3.057, 11.069], [0.577, 6.312, 10.508], [5.297, 2.321, 8.74], [10.45, 8.149, 7.483], [1.056, 3.74, 8.055], [5.404, 8.013, 12.134], [9.045, 8.014, 8.313], [8.076, 9.159, 7.735], [2.106, 5.711, 24.666], [3.958, 9.996, 18.97], [9.102, 5.71, 24.663], [9.077, 8.525, 19.421], [5.616, 7.048, 20.886], [3.944, 5.811, 20.598], [9.923, 6.765, 15.02], [7.37, 0.753, 20.574], [9.095, 2.901, 24.722], [2.101, 0.46, 24.672], [0.353, 1.752, 24.3], [0.357, 0.498, 22.717], [8.958, 3.478, 19.079], [9.109, 9.59, 23.203], [9.107, 0.462, 24.674], [0.352, 3.225, 22.914], [3.854, 7.0, 24.299], [7.172, 2.026, 18.807], [9.401, 8.207, 17.451], [5.604, 8.15, 24.726], [7.356, 5.974, 20.623], [5.6, 0.46, 24.659], [2.15, 8.816, 18.989], [7.362, 0.493, 22.716], [2.105, 4.338, 23.195], [7.343, 7.396, 19.136], [2.074, 5.016, 20.939], [2.256, 1.873, 20.227], [5.618, 3.33, 19.361], [5.637, 9.834, 21.025], [9.099, 4.336, 23.197], [7.34, 5.747, 22.716], [0.2, 5.836, 20.602], [3.846, 0.694, 20.614], [4.192, 4.762, 18.88], [5.597, 4.34, 23.199], [2.106, 2.902, 24.723], [9.079, 7.105, 20.888], [2.104, 8.152, 24.725], [10.193, 5.131, 18.758], [2.132, 9.87, 21.001], [5.532, 1.863, 20.769], [7.358, 8.471, 22.914], [0.269, 2.329, 18.905], [5.599, 5.708, 24.677], [9.127, 9.912, 21.028], [3.842, 0.491, 22.711], [9.076, 4.55, 21.027], [5.605, 9.582, 23.195], [5.597, 2.9, 24.723], [2.081, 7.946, 17.232], [3.855, 8.467, 22.906], [9.056, 1.907, 20.575], [3.849, 1.751, 24.292], [2.178, 2.677, 18.171], [3.851, 3.215, 22.898], [5.566, 4.525, 21.07], [7.353, 7.0, 24.301], [0.357, 8.471, 22.904], [0.358, 5.748, 22.712], [7.347, 3.22, 22.904], [0.381, 0.87, 20.577], [0.357, 7.004, 24.294], [2.106, 9.588, 23.197], [3.858, 5.744, 22.715], [5.64, 8.508, 19.44], [0.701, 7.491, 19.531], [6.704, 5.72, 16.029], [7.35, 1.754, 24.295], [9.109, 8.15, 24.726], [1.806, 4.349, 16.908], [3.676, 7.45, 19.398], [5.586, 8.493, 17.338], [6.186, 2.716, 15.843], [7.569, 7.151, 13.164], [5.6, 0.501, 17.026], [9.877, 1.264, 14.766], [8.961, 3.15, 17.064], [9.713, 0.834, 17.142], [9.252, 1.889, 11.35], [8.151, 0.401, 12.865], [1.697, 1.321, 16.885], [4.19, 2.156, 18.371], [4.427, 6.391, 16.858], [1.885, 0.845, 14.352], [7.411, 9.922, 19.022], [4.103, 7.651, 14.855], [7.22, 4.622, 19.076], [7.488, 7.827, 15.41], [7.851, 4.022, 15.4], [0.373, 6.626, 17.121], [0.344, 10.066, 19.02]]}, "structure_after_r2SCAN": {"cell_angstrom": [10.5, 10.5, 30.0], "elements": "Si Si O O O Si O Si Si O O Si O O Si O O O O O O Si O O Si Si Si Si O O O Si O O O O Si O Si O O O O O Si O O O Si O O Si O Si O O Si O O O Si O Si O O O O O Si O Si O O O O Hf O Hf O Hf O O Hf O Hf Hf O O Hf O O O Hf O Hf O Hf O O O Hf O Hf O Hf Hf O Hf O O O O O O O O O O O O Hf O O O O Hf Hf O O Hf O O O Hf Hf Hf O Hf O O Hf O O O O O O Ac O O Ac Ac O O O Ac Ac O O O Ac Y Y O", "tags": "01101100010001111011011010111101100111011111110010010011101000001100010021211111222212222112121221111122111221211121212122121212122221222111221111111111111111111111", "positions_angstrom": [[5.265, 9.789, 6.33], [7.571, 5.752, 9.39], [2.237, 5.824, 14.769], [4.364, 3.748, 6.734], [8.63, 5.189, 10.497], [2.313, 4.253, 15.252], [2.082, 4.79, 7.385], [4.171, 7.804, 8.343], [0.012, 1.104, 7.056], [3.249, 9.553, 12.028], [4.382, 6.175, 8.062], [0.307, 8.926, 6.065], [2.952, 1.602, 7.539], [7.676, 3.563, 13.226], [0.11, 7.756, 10.802], [7.718, 0.015, 15.508], [5.857, 5.335, 12.255], [5.263, 8.869, 7.707], [0.051, 3.77, 11.489], [1.292, 8.805, 10.504], [6.665, 4.502, 8.855], [3.908, 8.106, 11.548], [1.79, 2.915, 9.28], [0.81, 10.486, 6.168], [10.387, 7.859, 13.925], [8.231, 9.89, 6.302], [2.772, 7.198, 13.973], [6.516, 6.815, 11.961], [3.94, 3.998, 15.47], [1.008, 0.522, 11.964], [0.596, 0.721, 8.555], [6.29, 3.79, 12.422], [1.668, 3.141, 14.369], [3.448, 6.298, 5.694], [4.139, 8.991, 5.404], [10.186, 7.756, 12.357], [2.006, 10.113, 11.101], [7.99, 2.157, 9.267], [2.056, 1.378, 8.873], [2.986, 7.008, 12.372], [9.359, 8.232, 9.892], [9.566, 9.178, 14.43], [6.765, 6.818, 10.33], [5.082, 3.088, 13.287], [10.237, 4.886, 10.425], [4.181, 1.337, 15.069], [1.498, 8.148, 5.274], [10.365, 4.466, 8.861], [8.74, 0.125, 14.194], [6.758, 9.815, 5.643], [2.825, 8.132, 7.484], [6.632, 2.96, 9.399], [8.307, 6.558, 8.154], [2.994, 7.885, 5.877], [3.928, 7.995, 9.934], [2.772, 0.463, 9.96], [4.872, 2.782, 14.84], [8.932, 0.849, 6.693], [1.476, 8.216, 14.198], [9.318, 9.075, 5.376], [3.603, 5.219, 6.954], [0.397, 2.699, 6.946], [4.455, 2.186, 7.341], [5.073, 0.924, 6.504], [6.37, 2.996, 11.029], [0.599, 6.266, 10.495], [5.297, 2.321, 8.74], [10.45, 8.149, 7.483], [1.056, 3.74, 8.055], [5.389, 7.991, 12.117], [9.045, 8.014, 8.313], [8.076, 9.159, 7.735], [2.121, 5.787, 24.55], [3.978, 9.991, 18.863], [9.117, 5.787, 24.546], [9.112, 8.552, 19.331], [5.632, 7.054, 20.753], [3.953, 5.827, 20.468], [9.899, 6.693, 14.959], [7.388, 0.781, 20.449], [9.11, 2.977, 24.606], [2.116, 0.536, 24.556], [0.368, 1.828, 24.184], [0.372, 0.575, 22.6], [8.985, 3.491, 18.947], [9.123, 9.666, 23.086], [9.122, 0.538, 24.557], [0.367, 3.301, 22.797], [3.869, 7.077, 24.182], [7.171, 2.04, 18.712], [9.447, 8.229, 17.372], [5.618, 8.226, 24.609], [7.386, 6.002, 20.497], [5.614, 0.536, 24.542], [2.169, 8.847, 18.885], [7.376, 0.569, 22.6], [2.12, 4.414, 23.078], [7.39, 7.423, 19.055], [2.088, 5.036, 20.861], [2.248, 1.921, 20.191], [5.647, 3.338, 19.288], [5.649, 9.87, 20.917], [9.114, 4.412, 23.08], [7.355, 5.823, 22.6], [0.22, 5.862, 20.476], [3.878, 0.756, 20.449], [4.191, 4.745, 18.791], [5.612, 4.416, 23.082], [2.121, 2.979, 24.606], [9.111, 7.127, 20.797], [2.119, 8.229, 24.608], [10.194, 5.171, 18.644], [2.167, 9.924, 20.901], [5.579, 1.908, 20.732], [7.373, 8.547, 22.797], [0.302, 2.373, 18.824], [5.614, 5.784, 24.56], [9.136, 9.946, 20.941], [3.857, 0.567, 22.594], [9.102, 4.582, 20.93], [5.619, 9.658, 23.079], [5.611, 2.977, 24.606], [2.088, 7.973, 17.145], [3.87, 8.543, 22.789], [9.067, 1.934, 20.46], [3.864, 1.827, 24.176], [2.199, 2.695, 18.102], [3.866, 3.291, 22.781], [5.59, 4.559, 20.973], [7.368, 7.076, 24.184], [0.372, 8.547, 22.787], [0.373, 5.824, 22.595], [7.361, 3.297, 22.787], [0.402, 0.92, 20.46], [0.372, 7.08, 24.178], [2.12, 9.665, 23.08], [3.873, 5.82, 22.598], [5.658, 8.522, 19.325], [0.737, 7.522, 19.466], [6.662, 5.708, 15.982], [7.364, 1.83, 24.178], [9.124, 8.227, 24.609], [1.833, 4.364, 16.844], [3.663, 7.46, 19.317], [5.6, 8.47, 17.266], [6.194, 2.751, 15.776], [7.57, 7.122, 13.117], [5.628, 0.504, 16.897], [9.921, 1.174, 14.624], [8.989, 3.168, 16.97], [9.751, 0.816, 17.005], [9.154, 1.887, 11.302], [8.096, 0.305, 12.79], [1.767, 1.318, 16.852], [4.191, 2.092, 18.451], [4.365, 6.374, 16.736], [1.918, 0.81, 14.2], [7.435, 9.935, 18.926], [4.064, 7.679, 14.758], [7.246, 4.634, 18.987], [7.468, 7.828, 15.374], [7.865, 4.077, 15.317], [0.392, 6.629, 16.995], [0.357, 10.093, 18.939]]}, "run_times": ["melt and quench of 2 cells with the learned potential PET-MAD, 64 runs (164 atoms): 2,298 to 8,428 s each on 4 vCPUs (AMD EPYC, Intel Xeon).", "r²SCAN relaxation, 128 runs (164 atoms): 363 to 3,059 s each on 16 vCPUs (AMD EPYC, Intel Xeon).", "HSE06 single point, 4 runs (164 atoms): 1,008 to 1,417 s each on 16 vCPUs (AMD EPYC, Intel Xeon)."]}